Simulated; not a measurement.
{"formula": "GdDyS2Cl2", "space_group": "Pmm2", "property": "band gap", "method": {"name": "HSE06, without phonons or spin–orbit coupling", "program": "our DFT code", "known_error": "In our tests on six semiconductors with 4f electrons in the core, HSE06's gap was narrower than the measured one, mostly an edge of absorption, by 0.35 eV on average and by up to 0.6."}, "notes": ["Whether the gap is direct is judged in the zone of the magnetic cell, which is twice as large as the crystal's primitive cell and folds its bands.", "Real 4f levels can lie within the gap, and absorb light below it.", "HSE06 with spin–orbit coupling isn't set up here for magnets.", "The remaining notes are on the crystal's structure and ground state.", "Dy is calculated as trivalent, with its 4f electrons held in the core, so their moment and levels are left out. Its PAW file is pslibrary's, regenerated with an added f projector that was set by agreement with VASP.", "r²SCAN+rVV10 can choose the wrong magnetic order, or give one to a crystal that really has none."], "caution": "The crystal's structure or ground state is in some doubt; see the notes after the results.", "values": {"band_gap_eV": 3.79, "gap_type": "direct", "least_direct_gap_eV": 3.79, "band_gap_with_spin_orbit_eV": null}, "structure": {"cell": {"a": 4.03, "b": 5.351, "c": 7.418}, "sites": [["Gd", "1a", 0, 0, 0], ["Dy", "1d", 0.5, 0.5, 0.3193], ["S", "1b", 0, 0.5, 0.0686], ["S", "1c", 0.5, 0, 0.2565], ["Cl", "1b", 0, 0.5, 0.5542], ["Cl", "1c", 0.5, 0, 0.7598]], "relaxed_in": "r²SCAN+rVV10", "starting_structure": "a calculated one from the Open Quantum Materials Database"}, "ground_state": {"method": "r²SCAN+rVV10", "program": "our DFT code", "energy_above_hull_meV_per_atom": 32, "band_gap_eV": 3.05, "magnetic_order_without_the_4f_moments_of_Dy": "antiferromagnetic"}, "notes_on_the_results": {"notes": ["The remaining notes are on the crystal's structure and ground state.", "The crystal's relaxation moved far from the starting structure."]}, "run_times": {"this_property": ["Our DFT code, HSE06 single point with band energies (12 atoms, 3×3×3 k-mesh, bands at 4 k-points, spin-polarised): 6.0 min on 16 vCPUs (Intel Xeon)."]}}